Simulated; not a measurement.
{"formula": "CaLa2Te4", "space_group": "P2/m", "property": "orbital make-up of the electronic states", "method": {"name": "r²SCAN+rVV10, with Löwdin's projections of the states", "program": "our DFT code", "known_error": "In our tests on 61 crystals, our DFT code and VASP agreed within 0.05 eV on a centre and 1 point on a share nine times in ten, but another choice of orbitals often changes a share by 10 to 60% of itself, and typically moves a centre by 0.1 eV, or by 0.3 for an early metal's d and 0.7 for a metal's p."}, "notes": ["Our DFT code projects the states on free atoms' orbitals, made orthogonal by Löwdin's method, and our own script averages over energy, so counts and shares are approximate.", "A shell's centre is the mean energy of the middle 80% of its filled states, over all its element's atoms, and its marks are the means around their 10% and 90% points. Its count includes its share of the bonds, so a formally empty shell has one too.", "Energies are from the valence-band top, and states are counted down to −12 eV, or −17 for La 5d, Te 5s and Te 5p. A shell may have gaps between its marks, so its centre is a mean and needn't be a level. Weight in a distant band can pull a mark far out, and the centre too.", "The shares of the highest filled and the lowest empty state are means over any states that are degenerate with them. Those within 0.3 eV can differ, since a flatter band nearby can outweigh that state.", "The rest of the states lies in shells that aren't named, such as most elements' outer s, or in no orbital, as between the atoms. Most metals' empty p shells aren't projected on, so their neighbours' counts and shares take in part of that weight.", "The empty d shell of Ca is projected on for the shares, and not for the counts.", "The d shells of Ca and La are wide enough to take in part of the neighbours' states, so their weight in the filled states can be too high.", "The f shell of La is empty in the free atom, so its count is mixed in from other states, and its weight in the filled states depends much on the projection.", "r²SCAN puts the empty f levels of La too low, so their share of the lowest empty states can be too high.", "These states are calculated without spin–orbit coupling, which would split Te 5p.", "The remaining notes are on the crystal's structure and ground state.", "Without spin–orbit coupling, a narrow gap in r²SCAN+rVV10 of a compound of Sb, Te, Hg or Tl can be too wide as well as too narrow.", "With spin–orbit coupling a gap in r²SCAN+rVV10 is usually too narrow, so it needn't be nearer the real one than the gap without."], "structure": {"cell": {"a": 7.694, "b": 4.597, "c": 7.882, "beta": 108.81}, "sites": [["Ca", "1a", 0, 0, 0], ["La", "1e", 0.5, 0.5, 0], ["La", "1g", 0.5, 0, 0.5], ["Te", "2m", 0.2511, 0, 0.753], ["Te", "2n", 0.2413, 0.5, 0.2538]], "relaxed_in": "r²SCAN+rVV10", "starting_structure": "a guess, made by putting other elements into another crystal's structure, and relaxing or resizing it with learned potentials"}, "values": {"filled_shells": {"La 5d": {"electrons_per_atom": 1.9, "centre_eV": null, "lower_mark_eV": null, "upper_mark_eV": -1.0}, "La 4f": {"electrons_per_atom": 0.2, "centre_eV": -1.0, "lower_mark_eV": -3.3, "upper_mark_eV": -0.3}, "Te 5s": {"electrons_per_atom": 1.8, "centre_eV": -10.0, "lower_mark_eV": -10.4, "upper_mark_eV": -9.4}, "Te 5p": {"electrons_per_atom": 4.8, "centre_eV": -1.61, "lower_mark_eV": -2.7, "upper_mark_eV": -0.5}}, "shares_within_0.3_eV_of_the_valence_band_top_percent": {"Te 5p": 86, "La 4f": 6, "La 5d": 3, "Ca 3d": 2, "the rest": 2}, "shares_within_0.3_eV_of_the_conduction_band_bottom_percent": {"La 5d": 67, "Ca 3d": 20, "Te 5p": 5, "La 4f": 3, "the rest": 5}, "shares_of_the_highest_filled_state_percent": {"Te 5p": 87, "La 4f": 11, "the rest": 2}, "shares_of_the_lowest_empty_state_percent": {"La 5d": 69, "Ca 3d": 22, "Te 5p": 4, "the rest": 5}}, "ground_state": {"method": "r²SCAN+rVV10", "program": "our DFT code", "energy_above_hull_meV_per_atom": 90, "magnetic_order": "none"}, "notes_on_the_results": {"notes": ["Part of La 5d lies far down, among the s bands, which pull its lower mark down to −8.6 eV, and can pull its centre too, which comes out at −2.34 eV, so neither is given as a value.", "The remaining notes are on the crystal's structure and ground state.", "Another structure of this formula, one from the Materials Project in space group I-42d, lies 71 meV per atom below the crystal."]}, "run_times": {"this_property": ["Our DFT code, r²SCAN+rVV10 single point with density of states, 2 runs (7 atoms, 96 k-points, 768-point k-mesh for the density of states): 28 to 31 s each on 16 vCPUs (AMD EPYC).", "Of these, the runs added for the analysis of the shells (methods run: r²SCAN+rVV10) used 7.5 vCPU-minutes.", "Of these, the runs added for the analysis of the band edges (methods run: r²SCAN+rVV10) used 8.3 vCPU-minutes.", "A calculation may also rest on runs that weren't added for it."]}}